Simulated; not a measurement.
{"formula": "Sr3LaV3O12", "space_group": "Cm", "property": "orbital make-up of the electronic states", "method": {"name": "r²SCAN, with Löwdin's projections of the states", "program": "our DFT code", "known_error": "In our tests on 61 crystals, our DFT code and VASP agreed within 0.05 eV on a centre and 1 point on a share nine times in ten, but another choice of orbitals often changes a share by 10 to 60% of itself, and typically moves a centre by 0.1 eV, or by 0.3 for an early metal's d and 0.7 for a metal's p."}, "notes": ["Our DFT code projects the states on free atoms' orbitals, made orthogonal by Löwdin's method, and our own script averages over energy, so counts and shares are approximate.", "A shell's centre is the mean energy of the middle 80% of its filled states, over all its element's atoms, and its marks are the means around their 10% and 90% points. Its count includes its share of the bonds, so a formally empty shell has one too.", "What a shell has below the lowest energy that is counted, as in the 2s bands of N, O and F, is left out, so its count can be short.", "Energies are from the valence-band top, and states are counted down to −12 eV. A shell may have gaps between its marks, so its centre is a mean and needn't be a level. Weight in a distant band can pull a mark far out, and the centre too.", "The shares of the highest filled and the lowest empty state are means over any states that are degenerate with them. Those within 0.3 eV can differ, since a flatter band nearby can outweigh that state.", "The rest of the states lies in shells that aren't named, such as most elements' outer s, or in no orbital, as between the atoms. Most metals' empty p shells aren't projected on, so their neighbours' counts and shares take in part of that weight.", "The empty d shell of Sr is projected on for the shares, and not for the counts.", "The d shells of Sr and La are wide enough to take in part of the neighbours' states, so their weight in the filled states can be too high.", "The f shell of La is empty in the free atom, so its count is mixed in from other states, and its weight in the filled states depends much on the projection.", "r²SCAN puts the empty f levels of La too low, so their share of the lowest empty states can be too high.", "The remaining notes are on the crystal's structure and ground state.", "In our tests on thirteen oxides of pentavalent V, the gap in r²SCAN was from 13% narrower than the measured one to 30% wider, and more often wider."], "values": {"filled_shells": {"La 5d": {"electrons_per_atom": 1.1, "centre_eV": -2.59, "lower_mark_eV": -3.6, "upper_mark_eV": -1.1}, "La 4f": {"electrons_per_atom": 0.2, "centre_eV": -1.69, "lower_mark_eV": -3.1, "upper_mark_eV": -0.5}, "V 3d": {"electrons_per_atom": 3.0, "centre_eV": -2.89, "lower_mark_eV": -3.6, "upper_mark_eV": -2.0}, "O 2p": {"electrons_per_atom": 4.9, "centre_eV": -1.81, "lower_mark_eV": -3.3, "upper_mark_eV": -0.4}}, "shares_within_0.3_eV_of_the_valence_band_top_percent": {"O 2p": 96, "Sr 4d": 1, "V 3d": 1, "the rest": 1}, "shares_within_0.3_eV_of_the_conduction_band_bottom_percent": {"V 3d": 66, "O 2p": 20, "La 4f": 4, "La 5d": 4, "Sr 4d": 2, "the rest": 3}, "shares_of_the_highest_filled_state_percent": {"O 2p": 97, "Sr 4d": 1, "V 3d": 1, "the rest": 1}, "shares_of_the_lowest_empty_state_percent": {"V 3d": 66, "O 2p": 16, "La 5d": 7, "La 4f": 4, "Sr 4d": 3, "the rest": 4}}, "structure": {"cell": {"a": 21.058, "b": 5.577, "c": 9.244, "beta": 94.55}, "sites": [["Sr", "2a", 0, 0, 0], ["Sr", "2a", 0.0628, 0, 0.6597], ["Sr", "2a", 0.1967, 0, 0.0028], ["Sr", "2a", 0.3993, 0, -0.0028], ["Sr", "2a", 0.5385, 0, 0.3138], ["Sr", "2a", 0.8704, 0, 0.6516], ["La", "2a", 0.3209, 0, 0.3337], ["La", "2a", 0.6766, 0, 0.6408], ["V", "2a", 0.1372, 0, 0.3464], ["V", "2a", 0.2644, 0, 0.6629], ["V", "2a", 0.467, 0, 0.6663], ["V", "2a", 0.5957, 0, 0.9784], ["V", "2a", 0.8033, 0, 0.0053], ["V", "2a", 0.9274, 0, 0.3204], ["O", "2a", 0.0803, 0, 0.2069], ["O", "2a", 0.1892, 0, 0.7183], ["O", "2a", 0.2101, 0, 0.2803], ["O", "2a", 0.3194, 0, 0.8032], ["O", "2a", 0.4041, 0, 0.5336], ["O", "2a", 0.5203, 0, 0.0398], ["O", "2a", 0.5402, 0, 0.5999], ["O", "2a", 0.6475, 0, 0.1236], ["O", "2a", 0.7448, 0, 0.8631], ["O", "2a", 0.8522, 0, 0.3746], ["O", "2a", 0.8766, 0, 0.9388], ["O", "2a", 0.9771, 0, 0.4734], ["O", "4b", 0.1057, 0.2488, 0.8747], ["O", "4b", 0.125, 0.2415, 0.4562], ["O", "4b", 0.2712, 0.2495, 0.5573], ["O", "4b", 0.2993, 0.2415, 0.104], ["O", "4b", 0.4391, 0.2498, 0.2179], ["O", "4b", 0.4617, 0.2473, 0.7731]], "relaxed_in": "r²SCAN", "starting_structure": "a calculated one from the Materials Project"}, "ground_state": {"method": "r²SCAN", "program": "our DFT code", "energy_above_hull_meV_per_atom": 33, "magnetic_order": "none"}, "run_times": {"this_property": ["Our DFT code, r²SCAN single point with density of states, 2 runs (38 atoms, 75 k-points, 726-point k-mesh for the density of states): 6.2 to 7.1 min each on 16 vCPUs (AMD EPYC).", "Of these, the runs added for the analysis of the shells (methods run: r²SCAN) used 1.9 vCPU-hours.", "Of these, the runs added for the analysis of the band edges (methods run: r²SCAN) used 98 vCPU-minutes.", "A calculation may also rest on runs that weren't added for it."]}}